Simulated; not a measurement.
{"formula": "In3AsSe3", "space_group": "Cm", "property": "Seebeck coefficient against doping and temperature", "of": {"carriers": "electrons"}, "method": {"name": "Boltzmann equation at a constant relaxation time, on r²SCAN's bands with spin–orbit coupling and without rVV10", "program": "The DFT code and BoltzTraP2 26.3.1", "known_error": "In our tests on 18 doped crystals with gaps under 1 eV in r²SCAN, it missed 76 measured coefficients by 24 μV/K in the median, and nine in ten by under 100."}, "notes": ["BoltzTraP2 interpolated the bands from 353 k-points that symmetry leaves distinct, and misses further points near the edges by about 1 meV.", "The undoped values hang on the gap, and the coefficient above all on the assumption that electrons and holes have the same relaxation time. At 300 K they hold only for a perfect crystal, since a real one's defects can outnumber so few carriers. At 300 K the coefficient can be tens of μV/K off, since the sums count no state over 18 kT from the Fermi level.", "Each mass is that of one parabolic band with as many electrons and the same conductivity or Seebeck coefficient. Those are of the electrons alone, and count the undoped crystal's own among them.", "The values without an axis are for grains of all orientations side by side. In so low a symmetry the axes are the conductivity's principal ones, which are found anew at each doping and temperature.", "While one sign of carrier conducts, the coefficient depends on how the relaxation time changes with energy, and not on its length. The second set of values has scattering in proportion to the density of states, which in doped crystals missed measurements by more, nearly always falling short, and sometimes had the wrong sign.", "The highest power factor is sought among the dopings of 10¹⁷ to 10²¹ per cm³ that give the coefficient the carriers' own sign, and leave the Fermi level within 0.5 eV of the gap.", "Doping only moves the Fermi level in the static crystal's bands, which is crude at 10²¹ per cm³. Phonon drag and polarons are left out, and whether the crystal can be so doped or so heated isn't calculated."], "caution": "Some of these results are doubtful; see the notes after them.", "values": {"net_doping_per_cm3": [1e+18, 1e+19, 1e+20, 1e+21], "seebeck_coefficient_microvolt_per_K": {"300 K": [-212, -72, -22, null], "600 K": [-289, -134, -45, null], "900 K": [-207, -176, -69, null]}, "seebeck_coefficient_with_scattering_by_density_of_states_microvolt_per_K": {"300 K": [-160, -35, -1, null], "600 K": [-237, -78, -4, null], "900 K": [-209, -113, -9, null]}, "seebeck_coefficient_by_axis_microvolt_per_K": {"best conducting": {"300 K": [-210, -71, -22, null], "600 K": [-275, -131, -45, null], "900 K": [-133, -168, -70, null]}, "second": {"300 K": [-214, -74, -23, null], "600 K": [-299, -136, -46, null], "900 K": [-269, -182, -69, null]}, "third": {"300 K": [-214, -73, -22, null], "600 K": [-298, -135, -44, null], "900 K": [-265, -180, -66, null]}}, "conductivity_over_relaxation_time_1e18_per_ohm_m_s": {"300 K": [0.25, 2.1, 12, null], "600 K": [0.23, 1.9, 12, null], "900 K": [0.58, 1.8, 12, null]}, "conductivity_over_relaxation_time_by_axis_1e18_per_ohm_m_s": {"best conducting": {"300 K": [0.31, 2.6, 15, null], "600 K": [0.29, 2.4, 14, null], "900 K": [0.77, 2.3, 14, null]}, "second": {"300 K": [0.25, 2.1, 13, null], "600 K": [0.24, 2.0, 13, null], "900 K": [0.56, 1.9, 13, null]}, "third": {"300 K": [0.18, 1.5, 9.3, null], "600 K": [0.17, 1.4, 9.1, null], "900 K": [0.4, 1.4, 8.8, null]}}, "undoped_seebeck_coefficient_microvolt_per_K": {"300 K": -559, "600 K": -273, "900 K": -190}, "undoped_seebeck_coefficient_with_scattering_by_density_of_states_microvolt_per_K": {"300 K": -733, "600 K": -346, "900 K": -225}, "undoped_seebeck_coefficient_by_axis_microvolt_per_K": {"best conducting": {"300 K": -363, "600 K": -149, "900 K": -89}, "second": {"300 K": -738, "600 K": -385, "900 K": -279}, "third": {"300 K": -738, "600 K": -380, "900 K": -274}}, "undoped_conductivity_over_relaxation_time_1e18_per_ohm_m_s": {"300 K": 0.0003, "600 K": 0.07, "900 K": 0.49}, "undoped_conductivity_over_relaxation_time_by_axis_1e18_per_ohm_m_s": {"best conducting": {"300 K": 0.00043, "600 K": 0.099, "900 K": 0.69}, "second": {"300 K": 0.00027, "600 K": 0.065, "900 K": 0.46}, "third": {"300 K": 0.0002, "600 K": 0.047, "900 K": 0.33}}, "undoped_carriers_of_each_sign_per_cm3": {"300 K": 1100000000000000.0, "600 K": 2.8e+17, "900 K": 2.3e+18}, "fermi_level_above_the_conduction_band_bottom_eV": {"300 K": [0.01, 0.14, 0.48, null], "600 K": [-0.04, 0.12, 0.47, null], "900 K": [-0.04, 0.08, 0.46, null]}, "conductivity_mass_in_electron_masses": {"300 K": [0.12, 0.14, 0.23, null], "600 K": [0.13, 0.15, 0.23, null], "900 K": [0.15, 0.16, 0.24, null]}, "seebeck_mass_in_electron_masses": {"300 K": [0.11, 0.12, 0.16, null], "600 K": [0.11, 0.12, 0.16, null], "900 K": [0.12, 0.13, 0.17, null]}, "highest_power_factor_over_relaxation_time_1e10_W_per_m_K2_s": {"300 K": 1.3, "600 K": 3.5, "900 K": 6.3}, "doping_at_that_power_factor_per_cm3": {"300 K": 3e+18, "600 K": 1e+19, "900 K": 2e+19}, "seebeck_coefficient_at_that_power_factor_microvolt_per_K": {"300 K": -134, "600 K": -132, "900 K": -127}, "gap_of_these_bands_eV": 0.47}, "structure": {"cell": {"a": 13.842, "b": 4.151, "c": 7.222, "beta": 100.05}, "sites": [["In", "2a", 0, 0, 0], ["In", "2a", 0.2285, 0, 0.7639], ["In", "2a", 0.488, 0, 0.4961], ["As", "2a", 0.4215, 0, 0.8107], ["Se", "2a", 0.1847, 0, 0.0887], ["Se", "2a", 0.6791, 0, 0.5337], ["Se", "2a", 0.9121, 0, 0.2988]], "relaxed_in": "r²SCAN+rVV10", "starting_structure": "a calculated one from the Materials Project"}, "ground_state": {"method": "r²SCAN+rVV10", "program": "dft", "energy_above_hull_meV_per_atom": 18, "magnetic_order": "none"}, "notes_on_the_results": {"notes": ["The undoped crystal's own electrons and holes change the coefficient by 10 μV/K or more up to 10¹⁸ per cm³ at 600 K and up to 10¹⁸ at 900 K, and the second set's often at heavier doping and lower temperature too. Those values hang on the gap, and on giving electrons and holes the same relaxation time. r²SCAN usually makes a gap too narrow. HSE06 gives these bands a gap of 0.91 eV.", "The bands have a gap of 0.47 eV, against a gap of 0.48 eV without spin–orbit coupling.", "Within 0.3 eV of their bottom, the conduction bands have minima at Γ (one valley).", "A null Seebeck coefficient at one doping is where the Fermi level would lie over 0.5 eV beyond the gap, which wasn't calculated.", "The remaining notes are on the crystal's structure and ground state.", "In r²SCAN+rVV10, a gap as narrow as this crystal's is often half the real one, or less."]}, "run_times": {"this_property": ["r²SCAN single point, 2 runs (7 atoms): 6 s (48 k-points) and 22 s (200 k-points) on 4 vCPUs (Intel Xeon).", "r²SCAN single point with band energies, 2 runs (7 atoms, 120 k-points): 18 s (bands at 16 k-points) and 27 s (bands at 194 k-points) on 4 vCPUs.", "r²SCAN+SOC single point with band energies, 4 runs (7 atoms, 96 k-points): from 30 s (bands at 39 k-points) to 56 s (bands at 179 k-points) on 16 vCPUs (AMD EPYC), summing to 2.7 min.", "BoltzTraP2, band interpolation and Boltzmann transport (7 atoms, 12 bands, 353 irreducible k-points): 22 s on 4 vCPUs (Intel Xeon).", "BoltzTraP2, band interpolation and search for valleys (7 atoms, 12 bands, 353 irreducible k-points): 15 s on 4 vCPUs (Intel Xeon).", "Together these used 51 vCPU-minutes."]}}